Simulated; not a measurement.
{"formula": "Fe2P", "space_group": "Pnma", "property": "pair of antisites", "of": {"defect": "Fe and P on each other's sites", "charge": 0}, "method": {"name": "r²SCAN supercell, relaxed in a fixed cell", "program": "dft", "known_error": "It wasn't checked against measurement; in our tests larger cells changed it by up to 0.52 eV, and may change it by more where the two atoms aren't neighbours or leave their sites."}, "notes": ["Two nearby atoms of unlike elements, from among Fe and P, were exchanged in a ferromagnetic supercell of 72 atoms that repeats every 9.5 Å, and all atoms were relaxed in the fixed cell.", "An element's sites are numbered in the order in which the structure lists them.", "The remaining notes are on the crystal's structure and ground state.", "r²SCAN puts the magnetic metals Cr, Fe and Co too low in energy beside many of their compounds, so one that has been made can seem unstable, most of all where that element is among its competing phases.", "r²SCAN can give a metal moments that are too large, or that the real one lacks, and can choose the wrong order."], "values": {"energy_to_exchange_two_nearby_atoms_eV": 4.4}, "structure": {"cell": {"a": 5.948, "b": 3.422, "c": 6.542}, "sites": [["Fe", "4c", 0.0227, 0.25, 0.1642], ["Fe", "4c", 0.146, 0.25, 0.5665], ["P", "4c", 0.278, 0.25, 0.8739]], "relaxed_in": "r²SCAN", "starting_structure": "a calculated one from the Materials Cloud three-dimensional crystals database, as copied in the data set Massive Atomic Diversity"}, "ground_state": {"method": "r²SCAN", "program": "dft", "energy_above_hull_meV_per_atom": 7, "magnetic_order": "ferromagnetic"}, "notes_on_the_results": {"notes": ["The cheapest pair is Fe2–P (2.16 Å), whose exchange takes 4.40 eV.", "The mean distance to the atoms that were nearest to each site goes from 2.18 to 2.30 Å with P on Fe2's site (1 Fe and 3 P, which end at 2.10 to 2.42 Å) and from 2.18 to 2.32 Å with Fe on P's site (1 P and 3 Fe, which end at 2.10 to 2.46 Å). The distances that shorten by 0.4 Å or more, to under 3.6 Å, are 2 Fe–P from 2.59 to 2.18 Å, 1 Fe–Fe from 3.81 to 3.14 Å and 1 Fe–P from 3.78 to 3.28 Å.", "The exchanged atoms' moments: Fe +2.3 μB, against +0.5 on its own site. Each is counted in a sphere whose size follows the atom's shortest bond, so part of a change can come from that. It changes the crystal's net moment by +1.83 μB.", "A learned potential (PET-OMat) gave DFT its first guesses, and found no other low minimum by pushing the atoms around this pair, leaving aside any in which it goes back. Also relaxed: Fe1–P (2.43 Å), 0.05 eV higher; Fe1–P (2.49 Å), 0.11 eV higher; Fe2–P (2.17 Å), 0.14 eV higher; Fe2–P (2.22 Å), 0.38 eV higher. Part of that comparison is only on the relaxation's coarser k-points. The relaxation kept any symmetry that the pair has, which may be all that stops its atoms from going back."]}, "run_times": {"this_property": ["The learned potential PET-OMat, relaxations of a supercell with an antisite pair (72 atoms, 5 defect positions): 58 s on 16 vCPUs (AMD EPYC).", "r²SCAN relaxation in a fixed cell, 6 runs (72 atoms, 24 k-points, spin-polarised): from 3.5 min (5 steps) to 8.6 min (11 steps) on 16 vCPUs (AMD EPYC), summing to 40 min.", "r²SCAN single point, 10 runs (spin-polarised): from 81 s (12 atoms, 1,080 k-points) to 34 min (72 atoms, 24 k-points) on 16 vCPUs, summing to 1.9 h.", "r²SCAN single point (12 atoms, 144 k-points, spin-polarised): 18 s on 4 vCPUs (AMD EPYC).", "Together these used 41 vCPU-hours.", "Its runs, timed or not, include those on the perfect crystal."]}}